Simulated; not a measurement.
{"formula": "BaHfSi3O9", "space_group": "P-6c2", "property": "point defect", "of": {"defect": "Si on Hf's site"}, "method": {"name": "DD-RSH-CAM supercell at one k-point, with the atoms held where r²SCAN left them after a search in PBEsol, and corrected for its size", "program": "VASP 6.6.1, with our DFT code for the band gap and the permittivities, and pydefect 0.10.1 for the correction", "known_error": "This sort of defect wasn't checked systematically, but donors' levels deeper than 0.1 eV were 0.4 eV from measured ones on average, and anion vacancies' 0.2 eV."}, "notes": ["Charges from +2 to −2 were calculated, in a supercell of 84 atoms whose images lie 10.0 Å apart. There, at one mean-value k-point, away from Γ, VASP relaxed 15 defect structures with PBEsol, and then, with r²SCAN, the best at each charge that the defect held. A relaxation stops, often at its first step in the second functional, once it is predicted to gain under 4 meV more in the first or 8 meV in the second, and that gain is counted. One that runs out of steps may have up to 50 meV left. The size correction (after Kumagai and Oba) uses a static permittivity of 8.5 to 8.9 by axis.", "VASP then ran DD-RSH-CAM on four of the defect's structures and on the perfect cell, with the atoms held. Those are the states that were stable in r²SCAN or might become so, and the hybrid hasn't tested any other charge. The valence-band top is the perfect cell's highest level, moved by r²SCAN's step from its k-point to the true top, and the gap of 8.8 eV is DD-RSH-CAM's by our DFT code. These values leave out spin–orbit coupling, which hardly changes the ground state's gap. DD-RSH-CAM's share of exact exchange falls from 100% at short range to 36% at long range, which is the inverse of the crystal's electronic permittivity, and is half way between at 0.3 Å. Where a band edge is made of d levels whose shell isn't full, DD-RSH-CAM's gap can be far too wide: by 1 to 3 eV in the monoxides from MnO to NiO (Liu et al., 2020, J. Phys.: Condens. Matter 32, 015502). In our tests it is 0.7 eV too wide in TiO₂, whose shell is empty, and in LiCoO₂, whose cobalt has no moment, it is 6.5 eV where HSE06 gives 4.2.", "An electron that might trap itself beside it wasn't sought. Only the nearest neighbours are listed, so longer bonds may be left out.", "The remaining notes are on the crystal's structure and ground state.", "The gap in r²SCAN is typically 20 to 30% too narrow, by our tests."], "caution": "Some of these results are doubtful; see the notes after them.", "structure": {"cell": {"a": 6.772, "c": 10.021}, "sites": [["Ba", "2a", 0, 0, 0], ["Hf", "2c", "1/3", "2/3", 0], ["Si", "6k", 0.4443, 0.0529, 0.25], ["O", "6k", 0.4202, 0.2827, 0.25], ["O", "12l", 0.0869, 0.4081, 0.1165]], "relaxed_in": "r²SCAN", "starting_structure": "a calculated one from the Materials Project"}, "values": {"host_band_gap_eV": 8.83, "stable_charges": null, "transition_levels": [{"charges": "+1/0", "above_valence_band_eV": null, "below_conduction_band_eV": null}, {"charges": "0/-2", "above_valence_band_eV": null, "below_conduction_band_eV": null}]}, "ground_state": {"method": "r²SCAN", "program": "our DFT code", "energy_above_hull_meV_per_atom": 0, "magnetic_order": "none"}, "notes_on_the_results": {"notes": ["As the Fermi level rises through the gap, the defect's charge seems to go from +1 to 0, then −2. (+1/0) isn't settled, and came out 2.08 eV above the valence-band top and 6.75 eV below the conduction-band bottom. (0/−2) isn't settled: at a charge of −1, its hole might trap itself in so polar a crystal, and no distortion that would trap it was calculated. Whatever that state's energy, the charges 0 and −2 cross 8.47 eV above the valence-band top and 0.36 eV below the conduction-band bottom. The charge of 0 may not be stable at all, since the state at a charge of −1 may lie lower.", "Counting from the valence-band top, the study from r²SCAN's energies, in HSE06's gap of 6.5 eV, has (+1/0) at 1.13 eV. That puts (+1/0) 5.35 eV below HSE06's conduction-band bottom. That study's energy at a charge of +1 isn't plain r²SCAN's, whose self-interaction tends to spread a carrier. The trapped hole's energy is taken from its orbital, as calculated in the same structure without that carrier.", "At a charge of 0, it has 6 O at 1.82 Å, where Hf had 6 O at 2.07 Å. At a charge of +1, with one unpaired electron and 81% of the atoms' spin on one O, it has 6 O at 1.74 to 1.98 Å, where Hf had 6 O at 2.07 Å. At a charge of −2, it has 3 O at 1.83 Å, where Hf had 6 O at 2.07 Å (of which 3 O are now 2.72 to 2.82 Å away), and lies 0.3 Å off the site, and 3 O atoms have moved 0.6 to 0.8 Å away from the defect's site.", "At a charge of +1, DD-RSH-CAM leaves a force of 1.5 eV/Å, net of any in the perfect cell, on an atom, so that state might gain up to some tenths of an eV by relaxing. With self-interaction taken out, the study in r²SCAN traps a hole 1.13 eV from the valence-band top, at a charge of +1. Methods can differ by half an eV or more on such a carrier, even on one structure."]}, "run_times": {"this_property": ["Our DFT code, r²SCAN DFPT permittivity and Born charges with their ground state (28 atoms, 48 k-points, further k-points of its own for the field's response): 22 s on 16 vCPUs (AMD EPYC).", "Our DFT code, RPA@r²SCAN dielectric matrix at one q-point with its ground state (28 atoms, 4 k-points, 1,660 empty bands, 150 eV screening cutoff): 65 s on 16 vCPUs (AMD EPYC).", "Our DFT code, DD-RSH-CAM single point (28 atoms, 18 k-points): 81 s on 16 vCPUs (AMD EPYC).", "Our DFT code, DD-RSH-CAM's screened stand-in single point with band energies (28 atoms, 18 k-points, bands at 1 k-point): 77 s on 16 vCPUs (AMD EPYC).", "Our DFT code, r²SCAN single point (28 atoms, 48 k-points): 12 s on 4 vCPUs (AMD EPYC 9R45).", "Our DFT code, HSE06 single point with band energies (28 atoms, 18 k-points, bands at 1 k-point): 69 s on 16 vCPUs (AMD EPYC).", "Our DFT code, r²SCAN single point with band energies (28 atoms, 75 k-points, bands at 4 k-points): 25 s on 4 vCPUs (AMD EPYC).", "Our DFT code, r²SCAN DFPT Γ-point phonons, permittivity and Born charges with their ground state (28 atoms, 48 k-points, further k-points of its own for the field's response): 93 s on 16 vCPUs (AMD EPYC).", "pydefect, finite-size charge corrections, 20 runs: 2 to 4 s each on 4 vCPUs (AMD EPYC), summing to 45 s.", "Its runs, timed or not, include those on the perfect crystal, and the semilocal search for the defect's structures."]}}